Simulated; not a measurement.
{"material": "amorphous SiO₂/largely crystalline HfO₂ with an oxide layer of 50% Hg and 50% Mo", "family": "dipole layers between amorphous silica and largely crystalline hafnia", "design": {"dopant": "Mo", "codopant": "Hg", "share": 50}, "added_cations_1e14_per_cm2": {"Hg": 3.63, "Mo": 3.63}, "method": "Learned potentials made this structure. NEP89 quenched the two films, and PET-MAD relaxed them, and then, with every mass set to 25 u, melted the middle of the stack at 5000 K, held it at 3200 K for 4.5 ps, cooled it to 1400 K in 9 ps and then to 100 K, and relaxed it. r²SCAN at 500 eV (PAW, Γ point, dipole correction) then relaxed it for up to 12 steps, towards 0.12 eV/Å. Atoms tagged 0 stayed where the potentials put them, and those tagged 2 moved as one body. The undoped stacks' and crystalline oxides' values were calculated beforehand in the DFT code, with the same PAW files. A threshold shift is the vacuum step of a blank, which is the same stack with a layer of HfO₂, less this stack's.", "check_against_measurements": "This method missed its check: for six elements, differences between mean shifts were 0.32 V off, where 0.25 was allowed and predicting no change gives 0.44. That supports a large change's direction, and not its size. The other quantities are unchecked. No measured shift was compared for Hg. No measured shift was compared for Mo.", "limits": "There is no silicon channel, gate metal or fixed charge, and the layer was put at the interface by hand. The potentials have no explicit long-range electrostatics. PET-MAD's energies favour large dipoles more than r²SCAN's do, so it probably exaggerates differences between layers. The slab's free faces can set its gap. The melt's height is fixed by an assumed volume for each oxide, which the added thickness mostly repeats.", "note": "This is one small glass. Its step scatters from glass to glass by 0.6 to 1.2 V, depending on the layer, so only the mean of many is a prediction. A state's shares are as the DFT code divides it among the atoms, and another division would give other shares.", "zero_of_the_shifts": "The blank only adds HfO₂ to HfO₂, which should shift nothing, yet its vacuum step lies 0.26 ± 0.05 V from that of the stack with no layer, for an unknown cause. So the zero of these shifts is unsure by about that much, and those from the blank were mostly more negative than the measured ones.", "threshold_shift_of_all_cells_V": {"mean": -0.669, "standard_error": 0.073, "cells": 98, "mean_from_the_stack_with_no_layer": -0.416}, "r2SCAN": {"vacuum_step_hafnia_less_silica_eV": 0.36, "slab_gap_eV": 0.966, "highest_filled_state_shares": {"Si": 0.0, "O": 0.95, "Hf": 0.04, "Hg": 0.01, "Mo": 0.0}, "lowest_empty_state_shares": {"Si": 0.02, "O": 0.38, "Hf": 0.0, "Hg": 0.0, "Mo": 0.6}, "threshold_shift_V": -1.601, "largest_force_left_eV_per_angstrom": 0.07, "dopants": {"Hg": {"effective_coordination_number": 2.55, "oxygen_bond_angstrom": 2.097, "share_of_its_oxygens_on_Si": 0.45, "share_of_its_oxygens_on_Hf": 0.55}, "Mo": {"effective_coordination_number": 4.18, "oxygen_bond_angstrom": 1.807, "share_of_its_oxygens_on_Si": 0.39, "share_of_its_oxygens_on_Hf": 0.33}}, "Si_O_Si_bridges": 41, "oxygens_on_one_Si": 14, "O_O_bonds": 0}, "structure_from_the_learned_potentials": {"cell_angstrom": [10.5, 10.5, 30.0], "elements": "Si Si O O O O Si Si O Si Si Si O O Si O O O O O Si Si Si O Si Si O O Si Si O Si O O O O O Si Si O O O O O O O O O O O Si O Si O O O Si O O O Si O O O O O O O O Si Si O O O O O Hf Hf Hf O O O Hf O O O O O Hf O Hf O Hf O O O O Hf O O Hf O Hf Hf Hf O O Hf Hf O Hf O O O O O Hf O O O O O Hf Hf Hf O Hf O Hf O O O O O O Hf O O O O O Hf O Hf O O O O Hg O O O Hg O Hg Mo O O O Mo O O Mo O Mo Hg O O", "tags": "111011101000100000101010100111110001000011100110010010100101111001100101112111111212122221212121122212221112112222121112212121122211112222221121111111111111111111111111", "positions_angstrom": [[0.501, 1.625, 10.407], [8.186, 1.076, 9.268], [1.827, 5.639, 9.601], [2.651, 1.291, 7.283], [0.503, 2.003, 11.965], [8.65, 6.702, 12.164], [8.514, 8.176, 11.58], [8.625, 1.405, 6.174], [7.622, 4.426, 11.717], [2.862, 2.906, 7.214], [1.826, 6.92, 8.566], [10.411, 3.842, 6.124], [3.374, 9.42, 11.293], [6.499, 3.457, 7.447], [7.624, 4.631, 7.491], [4.256, 3.054, 6.292], [7.015, 5.874, 6.667], [8.949, 10.359, 5.751], [4.693, 2.921, 12.874], [7.37, 8.236, 5.625], [8.542, 9.966, 14.112], [3.783, 0.12, 7.321], [2.126, 4.067, 9.809], [3.461, 9.398, 6.29], [7.378, 5.785, 12.588], [7.291, 8.768, 8.832], [8.755, 1.414, 7.817], [7.488, 5.643, 14.214], [6.655, 0.077, 16.341], [7.138, 3.928, 10.248], [6.473, 5.713, 16.848], [4.382, 3.001, 11.283], [2.096, 7.242, 5.42], [6.136, 8.044, 7.941], [7.091, 1.838, 5.687], [1.366, 1.505, 14.352], [9.135, 4.276, 7.037], [0.604, 6.722, 5.908], [6.324, 7.329, 6.478], [3.176, 3.6, 8.672], [8.046, 9.183, 12.745], [0.996, 10.002, 12.638], [7.568, 2.376, 9.985], [7.843, 4.937, 9.055], [9.776, 2.42, 5.542], [9.973, 8.593, 11.004], [1.594, 8.22, 9.511], [1.421, 3.504, 6.707], [3.222, 7.095, 7.743], [5.506, 3.796, 10.405], [3.409, 7.758, 6.265], [8.639, 8.682, 7.872], [6.28, 5.964, 15.265], [4.869, 7.239, 5.756], [7.488, 8.15, 10.309], [10.0, 7.893, 5.643], [8.78, 8.806, 6.224], [1.723, 0.509, 10.162], [7.026, 10.352, 9.079], [5.158, 9.867, 16.397], [0.412, 0.976, 13.2], [4.191, 1.464, 10.658], [0.831, 3.045, 9.675], [5.224, 0.85, 7.096], [3.758, 9.966, 8.782], [9.364, 0.758, 13.562], [2.948, 3.779, 11.168], [0.204, 5.249, 5.287], [0.657, 6.54, 7.525], [3.347, 0.171, 10.198], [5.748, 2.313, 6.575], [9.618, 0.829, 10.057], [3.471, 8.522, 14.329], [6.234, 2.24, 21.078], [7.841, 2.452, 24.708], [3.953, 6.071, 21.167], [4.546, 1.966, 17.403], [2.943, 4.505, 20.767], [7.921, 5.841, 19.022], [5.352, 3.449, 18.637], [0.461, 4.687, 16.42], [2.591, 5.957, 24.701], [4.652, 5.345, 17.96], [10.282, 2.455, 24.65], [8.108, 3.859, 17.688], [7.843, 5.951, 24.703], [2.584, 9.456, 24.705], [10.236, 7.708, 22.694], [8.987, 7.704, 24.28], [3.372, 0.826, 18.607], [6.4, 9.452, 23.18], [8.556, 1.11, 19.505], [8.988, 0.701, 24.282], [2.653, 9.163, 16.85], [7.513, 4.198, 22.891], [8.9, 6.171, 20.886], [1.071, 9.553, 20.951], [3.734, 0.703, 24.281], [4.986, 0.702, 22.696], [7.516, 0.7, 22.894], [10.026, 7.805, 20.453], [4.987, 7.701, 22.694], [3.734, 7.705, 24.278], [3.737, 4.204, 24.282], [4.542, 1.011, 20.624], [6.291, 9.138, 20.899], [1.13, 5.601, 21.021], [1.151, 5.957, 23.174], [10.061, 4.312, 20.543], [5.929, 6.303, 19.408], [6.401, 5.951, 23.179], [7.514, 7.703, 22.892], [4.986, 4.202, 22.697], [10.238, 0.703, 22.695], [7.606, 9.819, 17.393], [10.283, 5.956, 24.648], [10.373, 0.712, 20.427], [9.079, 9.556, 20.762], [3.956, 1.785, 15.381], [2.264, 7.707, 22.886], [2.266, 0.706, 22.889], [3.43, 2.581, 20.834], [6.4, 2.449, 23.181], [7.537, 9.759, 19.449], [1.148, 9.456, 23.175], [0.585, 0.078, 18.608], [2.404, 9.44, 19.077], [10.278, 9.456, 24.65], [1.151, 2.455, 23.177], [2.589, 2.456, 24.706], [0.945, 7.889, 18.96], [3.751, 7.899, 18.818], [5.086, 5.027, 14.624], [9.478, 9.107, 15.109], [5.025, 9.452, 24.648], [8.988, 4.2, 24.278], [5.031, 2.452, 24.654], [5.033, 5.956, 24.654], [7.836, 9.452, 24.713], [2.265, 4.205, 22.891], [8.062, 4.013, 20.184], [7.081, 2.524, 19.271], [10.237, 4.201, 22.692], [4.738, 7.764, 20.513], [3.759, 6.666, 16.503], [3.689, 9.617, 20.687], [2.92, 4.908, 18.833], [5.818, 7.549, 15.17], [1.243, 6.306, 17.606], [5.925, 0.712, 19.111], [9.881, 5.398, 18.735], [9.85, 2.087, 16.401], [10.019, 9.927, 16.943], [6.424, 1.629, 16.766], [4.782, 7.982, 11.83], [4.021, 3.48, 14.615], [7.193, 10.485, 14.824], [0.08, 2.989, 18.881], [1.697, 7.372, 12.174], [9.888, 3.542, 17.317], [8.411, 7.845, 19.023], [2.495, 4.02, 14.263], [1.28, 8.73, 11.318], [0.62, 2.513, 21.13], [4.186, 8.295, 15.855], [2.016, 0.151, 15.637], [5.954, 6.432, 12.166], [4.085, 3.843, 16.587]]}, "structure_after_r2SCAN": {"cell_angstrom": [10.5, 10.5, 30.0], "elements": "Si Si O O O O Si Si O Si Si Si O O Si O O O O O Si Si Si O Si Si O O Si Si O Si O O O O O Si Si O O O O O O O O O O O Si O Si O O O Si O O O Si O O O O O O O O Si Si O O O O O Hf Hf Hf O O O Hf O O O O O Hf O Hf O Hf O O O O Hf O O Hf O Hf Hf Hf O O Hf Hf O Hf O O O O O Hf O O O O O Hf Hf Hf O Hf O Hf O O O O O O Hf O O O O O Hf O Hf O O O O Hg O O O Hg O Hg Mo O O O Mo O O Mo O Mo Hg O O", "tags": "111011101000100000101010100111110001000011100110010010100101111001100101112111111212122221212121122212221112112222121112212121122211112222221121111111111111111111111111", "positions_angstrom": [[0.5, 1.617, 10.443], [8.194, 1.072, 9.275], [1.846, 5.634, 9.589], [2.651, 1.291, 7.283], [0.492, 1.945, 12.01], [8.632, 6.686, 12.199], [8.449, 8.12, 11.539], [8.625, 1.405, 6.174], [7.626, 4.405, 11.702], [2.862, 2.906, 7.214], [1.826, 6.92, 8.566], [10.411, 3.842, 6.124], [3.314, 9.376, 11.278], [6.499, 3.457, 7.447], [7.624, 4.631, 7.491], [4.256, 3.054, 6.292], [7.015, 5.874, 6.667], [8.949, 10.359, 5.751], [4.714, 2.732, 12.808], [7.37, 8.236, 5.625], [8.343, 9.89, 13.955], [3.783, 0.12, 7.321], [2.136, 4.062, 9.824], [3.461, 9.398, 6.29], [7.372, 5.739, 12.609], [7.291, 8.768, 8.832], [8.755, 1.414, 7.817], [7.47, 5.505, 14.215], [6.415, -0.206, 16.206], [7.136, 3.922, 10.244], [6.313, 5.447, 16.802], [4.395, 2.942, 11.251], [2.096, 7.242, 5.42], [6.136, 8.044, 7.941], [7.091, 1.838, 5.687], [1.14, 1.326, 14.472], [9.135, 4.276, 7.037], [0.604, 6.722, 5.908], [6.324, 7.329, 6.478], [3.176, 3.6, 8.672], [7.813, 9.166, 12.568], [0.95, 9.939, 12.641], [7.58, 2.379, 9.965], [7.843, 4.937, 9.055], [9.776, 2.42, 5.542], [9.916, 8.583, 10.994], [1.551, 8.225, 9.483], [1.421, 3.504, 6.707], [3.222, 7.095, 7.743], [5.508, 3.763, 10.376], [3.409, 7.758, 6.265], [8.639, 8.682, 7.872], [6.191, 5.722, 15.216], [4.869, 7.239, 5.756], [7.481, 8.035, 10.234], [10.0, 7.893, 5.643], [8.78, 8.806, 6.224], [1.699, 0.491, 10.163], [7.026, 10.352, 9.079], [4.946, 9.545, 16.14], [0.285, 0.888, 13.215], [4.177, 1.432, 10.581], [0.841, 3.041, 9.717], [5.224, 0.85, 7.096], [3.758, 9.966, 8.782], [9.211, 0.652, 13.391], [2.982, 3.765, 11.158], [0.204, 5.249, 5.287], [0.657, 6.54, 7.525], [3.315, 0.136, 10.2], [5.748, 2.313, 6.575], [9.623, 0.828, 10.053], [3.382, 8.206, 14.038], [6.005, 1.738, 20.85], [7.612, 1.924, 24.467], [3.805, 5.493, 20.806], [4.249, 1.738, 17.282], [2.712, 3.957, 20.525], [7.701, 5.374, 18.731], [5.134, 3.133, 18.521], [0.194, 4.13, 16.125], [2.363, 5.429, 24.46], [4.345, 5.182, 17.908], [10.054, 1.927, 24.41], [7.848, 3.428, 17.43], [7.614, 5.423, 24.462], [2.356, 8.928, 24.464], [10.008, 7.18, 22.453], [8.759, 7.176, 24.04], [3.13, 0.378, 18.296], [6.172, 8.924, 22.939], [8.327, 0.626, 19.321], [8.76, 0.173, 24.042], [2.485, 8.718, 16.62], [7.285, 3.67, 22.65], [8.714, 5.685, 20.618], [0.861, 9.03, 20.695], [3.506, 0.175, 24.04], [4.758, 0.174, 22.455], [7.287, 0.172, 22.654], [9.835, 7.3, 20.193], [4.759, 7.173, 22.453], [3.506, 7.177, 24.037], [3.509, 3.676, 24.041], [4.346, 0.478, 20.412], [6.072, 8.682, 20.698], [0.916, 5.074, 20.78], [0.923, 5.429, 22.934], [9.822, 3.807, 20.297], [5.811, 5.972, 19.291], [6.172, 5.423, 22.938], [7.286, 7.175, 22.652], [4.758, 3.674, 22.457], [10.01, 0.175, 22.454], [7.383, 9.451, 17.172], [10.055, 5.428, 24.407], [10.142, 0.204, 20.209], [8.868, 9.044, 20.539], [3.816, 1.553, 15.228], [2.036, 7.179, 22.645], [2.038, 0.178, 22.648], [3.21, 2.035, 20.548], [6.172, 1.921, 22.94], [7.338, 9.275, 19.236], [0.92, 8.928, 22.934], [0.389, -0.459, 18.384], [2.176, 8.903, 18.801], [10.05, 8.928, 24.409], [0.923, 1.927, 22.936], [2.361, 1.928, 24.465], [0.789, 7.346, 18.69], [3.589, 7.222, 18.561], [5.081, 4.757, 14.505], [9.266, 8.906, 14.822], [4.797, 8.924, 24.407], [8.76, 3.672, 24.037], [4.803, 1.924, 24.413], [4.805, 5.428, 24.413], [7.608, 8.924, 24.472], [2.037, 3.677, 22.65], [7.84, 3.538, 19.924], [6.827, 2.062, 19.042], [10.009, 3.673, 22.451], [4.555, 7.277, 20.336], [3.614, 6.316, 16.205], [3.468, 9.079, 20.357], [2.645, 4.376, 18.579], [5.728, 7.294, 15.073], [0.969, 5.745, 17.322], [5.702, 0.206, 18.918], [9.666, 4.878, 18.468], [9.452, 1.565, 16.174], [9.808, 9.494, 16.715], [6.152, 1.318, 16.731], [4.743, 7.948, 11.91], [3.932, 3.271, 14.525], [7.01, 10.39, 14.7], [-0.21, 2.454, 18.616], [1.583, 7.296, 12.119], [9.602, 3.032, 17.063], [8.268, 7.386, 18.741], [2.44, 3.834, 14.051], [1.224, 8.695, 11.311], [0.404, 2.002, 20.878], [4.012, 7.959, 15.614], [1.896, -0.127, 15.594], [5.959, 6.391, 12.144], [3.912, 3.644, 16.431]]}, "run_times": ["melt and quench of 2 cells with the learned potential PET-MAD, 64 runs (168 atoms): 3,523 to 6,731 s each on 4 vCPUs (AMD EPYC, Intel Xeon).", "r²SCAN relaxation, 121 runs (168 atoms): 166 to 1,417 s each on 16 vCPUs (AMD EPYC, Intel Xeon).", "HSE06 single point, 3 runs (168 atoms): 482 to 1,076 s each on 16 vCPUs (AMD EPYC, Intel Xeon)."]}